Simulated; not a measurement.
{"formula": "LaEuIr2B2N2", "space_group": "P4mm", "property": "plasma frequency and Fermi velocity", "method": {"name": "r²SCAN", "program": "The DFT code and BoltzTraP2 26.3.1", "known_error": "In our tests on 28 metals, its plasma frequencies missed the measured ones by 13% in the median and were mostly too high, most of all in the magnets Fe and FeSn, at 1.7 and 2.6 times the measured."}, "notes": ["BoltzTraP2 interpolated the bands from 440 irreducible k-points. The sums over the Fermi surface are at 300 K, without spin–orbit coupling. The plasma frequency is Drude's, unscreened. All electrons are taken to have one mean free path λ, which isn't calculated. Correlations that make electrons heavier are left out.", "These are the figures of the magnetic order that is given, and can change much with that order.", "The remaining notes are on the crystal's structure and ground state.", "r²SCAN puts Eu's filled 4f levels too high, which narrows the gap of a compound of divalent Eu or closes it, and its volume can be 5% too small. It also binds trivalent Eu too weakly, by about 0.6 eV for each Eu atom beyond its usual error, in our test against measurement.", "r²SCAN can choose the wrong magnetic order in a metal."], "caution": "The crystal's structure or ground state is in some doubt; see the notes after the results.", "structure": {"cell": {"a": 3.823, "c": 7.636}, "sites": [["La", "1a", 0, 0, 0], ["Eu", "1b", 0.5, 0.5, 0.3326], ["Ir", "2c", 0.5, 0, 0.6654], ["B", "1a", 0, 0, 0.5157], ["B", "1b", 0.5, 0.5, 0.8159], ["N", "1a", 0, 0, 0.3249], ["N", "1b", 0.5, 0.5, 0.0091]], "relaxed_in": "r²SCAN", "starting_structure": "a calculated one from the Open Quantum Materials Database"}, "values": {"plasma_frequency_eV": 3.44, "rms_fermi_velocity_1e5_m_per_s": 3.26, "resistivity_times_mean_free_path_1e-16_ohm_m2": 18.5, "lowest_plasma_frequency_eV": 1.86, "highest_plasma_frequency_eV": 4.0, "resistivity_times_mean_free_path_along_best_axis_1e-16_ohm_m2": 14.3, "resistivity_times_mean_free_path_along_worst_axis_1e-16_ohm_m2": 44.3, "spin_polarisation_of_current_percent": -40}, "ground_state": {"method": "r²SCAN", "program": "dft", "energy_above_hull_meV_per_atom": 0, "magnetic_order": "ferromagnetic", "kind_of_order_is_decided_in_this_method": false}, "notes_on_the_results": {"notes": ["The plasma frequency is 4.00 eV in the ab plane and 1.86 along c, with a root mean square of 3.44.", "The resistivity times λ is 14.3 × 10⁻¹⁶ Ω m² in the ab plane and 44.3 along c, with a harmonic mean of 18.5.", "The mean plasma frequency is 1.89 eV for the majority spin and 2.88 eV for the minority spin, which add in squares. In these sums the two spins have 0.50 and 0.10 states per eV and atom, with root-mean-square velocities of 1.96 and 6.72 × 10⁵ m/s. With one relaxation time, the current's spin polarisation is 40%, in favour of the minority spin.", "The remaining notes are on the crystal's structure and ground state.", "The magnetic order is undecided, since the lowest states are too close to rank with confidence."]}, "run_times": {"this_property": ["r²SCAN single point with band energies, 5 runs (8 atoms, 800 k-points, spin-polarised): from 10 s (bands at 75 k-points) to 16 s (bands at 320 k-points) on 16 vCPUs (AMD EPYC), summing to 64 s.", "BoltzTraP2, band interpolation and Boltzmann transport, 3 runs (8 atoms, 15 bands): from 13 s (175 irreducible k-points) to 18 s (440 irreducible k-points) on 4 vCPUs (AMD EPYC), summing to 49 s.", "Together these used 20 vCPU-minutes."]}}